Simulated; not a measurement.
{"title": "Co-reactant's ligand exchange, on α-cristobalite SiO₂(101) with 4.9 single silanols per nm²: first Sn(OMe)₄ monomer binds at O–H and loses OMe as MeOH; and in this step H₂O replaces the grafted group's OMe with OH, releasing MeOH", "sort": "co-reactant's ligand exchange", "process": "Steps of this sort occur in a co-reactant's half-cycle of atomic layer deposition. These molecules and this surface are one of many combinations that were calculated for comparison, and need not be a working process.", "equation": "O–Sn(OMe)₃* + H₂O → O–Sn(OH)(OMe)₂* + MeOH", "notation": "A star marks what is bound to the surface. The atoms before a grafted atom count the surface's hydrogens that its ligands have taken, and it may be bonded to more. OMe is methoxo.", "surface": "α-cristobalite SiO₂(101) with 4.9 single silanols per nm², carrying the product of O–H* + Sn(OMe)₄ → O–Sn(OMe)₃* + MeOH. Its Sn atom is bonded to one O and one OH of the face's own", "molecules": ["Sn(OMe)₄, tetramethoxotin", "H₂O, water", "MeOH, methanol"], "series": [{"series": "on several surfaces: first Sn(OMe)₄ monomer binds at X–H and loses OMe as MeOH; and in this step H₂O replaces the grafted group's OMe with OH, releasing MeOH", "what_changes": "the surface", "here": "α-cristobalite SiO₂(101) with 4.9 single silanols per nm²"}, {"series": "on α-cristobalite SiO₂(101) with 4.9 single silanols per nm²: first M(OMe)₄ binds at O–H and loses OMe as MeOH; and in this step H₂O replaces the grafted group's OMe with OH, releasing MeOH", "what_changes": "the central atom M", "here": "Sn"}, {"series": "on α-cristobalite SiO₂(101) with 4.9 single silanols per nm²: first SnL₄ binds at O–H and loses L as HL; and in this step H₂O replaces the grafted group's L with OH, releasing HL", "what_changes": "the ligand L", "here": "OMe"}, {"series": "on α-cristobalite SiO₂(101) with 4.9 single silanols per nm²: first Sn(OMe)₄ monomer binds at O–H and loses OMe as MeOH; and in this step HY replaces the grafted group's OMe with Y, releasing MeOH", "what_changes": "the molecule HY", "here": "H₂O"}, {"series": "on α-cristobalite SiO₂(101) with 4.9 single silanols per nm²: first Sn(OMe)₄ monomer binds at O–H and loses OMe as MeOH; and in this step H₂O replaces the grafted group's OMe with OH, releasing MeOH, with or without a helper, whose own adsorption counts in energies from the gas", "what_changes": "the helping molecule", "here": "none"}], "method": {"slab": "The slab was cut from the bulk crystal, with two sheets of tetrahedra. Its lowest layers are held at the bulk's places, and their cut bonds are capped with H. Its top was annealed with the learned potential PET-MAD-S 1.6, and r²SCAN+rVV10 then chose among several forms. The cell has r²SCAN+rVV10's own lattice constants. For this record DFT relaxed all but the 40 held atoms of the slab's 127 (SnSi₃₂C₃H₂₄O₆₇), in a periodic cell of 12.86 by 12.86 Å at 99° (1.63 nm²) that is 25 Å high. Any DFT that went into making the slab beforehand, as for its lattice constants, was done in our DFT code, another plane-wave PAW code.", "dft": "Plane-wave PAW DFT in VASP 6.6.1, with a cutoff of 500 eV, the Γ point alone, Gaussian smearing of 0.01 eV and a dipole correction. Each gas is one molecule in a box, at the same cutoff. The PAW datasets are VASP's C_GW_new, H_GW, O_GW_new, Si and Sn_d, whose projectors are applied in real space on slabs. Structures were converged on r²SCAN+rVV10's own forces, to 0.03 eV/Å unless a doubt says otherwise, by our optimiser, in which a learned potential only chooses the next point. Each energy is then a single point from a fresh start, with its total moment held at a whole number. Where a closed shell on a slab had orbitals that polarise easily, or a narrow gap, a start with opposed moments was tried too, and a triplet if that won, if the gap was narrow or, in r²SCAN+rVV10, if one atom had filled and empty levels close together. A molecule with a small gap was tried at other total moments. Other methods began from r²SCAN+rVV10's moments, and on a slab kept an open shell's total. The lowest state is given, and that search can miss a lower one. The values in HSE06-D3(BJ), rev-vdW-DF2 and RPBE are such single points on r²SCAN+rVV10's structures, and not those methods' own minima or saddles. RPBE has no dispersion term, so can put a state that dispersion binds, as it does a large adsorbed molecule, far too high. Short launches in RPBE start each run, seed its spins, and print the charges of r²SCAN+rVV10's orbitals, which they then hold still. Their energies and forces, of which VASP can warn, aren't used.", "search": "Paths were searched with the potential PET-MAD (PET-MAD-S 1.6, learned from r²SCAN without spin), with D3(BJ) added. From 8 choices of reacting atoms it relaxed 212 poses with the bonds half made, tried to climb from 32 of them to saddles, and drove the bonds from 20 other starts, and found 49 paths, repeats included. The choices were of these sorts: at the grafted Sn, with the molecule's hydrogen going straight to the OMe; at the grafted Sn, with the molecule's proton passed on by an OH bonded to one Si; at the grafted Sn, with the molecule's proton passed on by an OH bonded to one Si and one Sn. A second learned potential made 174 further searches for saddles and relaxed 200 poses of the adsorbed gas. 8 of the lowest paths were then tried in DFT. The record gives one that runs downhill from the gas if there is one, and otherwise the lowest, preferring those without side reactions. Each saddle has a negative curvature in DFT, and was followed down on both sides. A lower path, or another reaction altogether, may exist. Any barrier between the gas and the path's start wasn't searched for in DFT.", "zero_point_terms": "They are harmonic, from the vibrations of 14 atoms at and around the reacting bonds, with all the others held. Each is for r²SCAN+rVV10's own states, and needn't suit a method whose value is between others. DFT's are from central differences of 0.03 Å, which soften the turning of an X–H, so that a free H₂'s or HF's reads up to about 200i cm⁻¹. "}, "known_errors": ["This sort of step missed our check against measurements. Against 4 measured apparent activation energies, of silanes with silica's OH and of water with Al–CH₃, with zero-point terms added, r²SCAN+rVV10 was off by 0.27 eV on average (31% of their mean size), and too low in 2. On the same structures the error was 0.26 eV (30%) in HSE06-D3(BJ), 0.28 eV (33%) in rev-vdW-DF2, 0.48 eV (56%) in RPBE. Of 5 differences over 0.3 eV between those cases, r²SCAN+rVV10 had the right sign in 3, and was off by 0.45 eV (55%) on average. One reference was measured in supercritical CO₂, and one is our slope through two measured rates. No barrier of a metal precursor, or on a nitride, was checked. As a rough test of energies, one molecule's ligand exchanges in r²SCAN+rVV10 released this share of a whole cycle's measured heat, which includes the film's condensation: 72% for Al₂O₃. These checks, and any counts of repeated searches, are from calculations in our DFT code, another code. On our DFT code's structures for 81 cases, VASP's barriers and energies differed from that code's by a mean 0.016 eV in r²SCAN+rVV10 (1.4% of their mean size), by 0.009 eV or less in HSE06-D3(BJ) and RPBE (under 1%), and by 0.031 eV in rev-vdW-DF2 (3%). In the 38 quickest of 64 cases that were repeated whole, r²SCAN+rVV10's values differed by a median 0.013 eV (1%). But three of those searches ended with another path or site, and had values up to fourfold, or 1.5 eV, apart.", "In 97 random steps of this kind, searched with one potential, a second search with twice the tries found a path more than 0.1 eV lower, or one with no barrier, in 16, where barriers averaged 0.9 eV. Three slower ones hadn't ended, and neither search can find a mechanism that wasn't among its routes.", "In our DFT code, a finer k-mesh moved barriers and reaction energies by under 0.01 eV on average (under 1%), and by 0.17 eV at most.", "Energies are electronic ones, extrapolated to no smearing, with no zero-point, thermal or entropy terms and no spin–orbit coupling. They hold for this slab and coverage, and the slab's size wasn't varied for this case."], "reacting_bonds": {"site_and_mechanism": "at the grafted Sn, with the molecule's hydrogen going straight to the OMe", "bonds_to_form": ["H129–O124", "Sn112–O128"], "bonds_to_break": ["O128–H129"], "bonds_free_to_break_or_stay": ["Sn112–O124"]}, "outcome": "One saddle was found on the path. The path's largest rise is from the adsorbed complex to the products apart.", "values": [{"quantity": "barrier", "definition": "The energy of the saddle less that of the adsorbed complex. The path itself starts 0.12 eV above the latter, and no barrier between those two was calculated.", "eV": {"r²SCAN+rVV10": 0.35, "HSE06-D3(BJ)": 0.43, "rev-vdW-DF2": 0.38, "RPBE": 0.42}, "agreement": "The slab's 3 methods with dispersion span 0.08 eV, or 23% of r²SCAN+rVV10's value.", "zero_point_term_to_add_eV": {"r²SCAN+rVV10": -0.08}}, {"quantity": "saddle's energy from the gas", "definition": "The energy of the saddle less that of the reactants apart. It's negative where the saddle lies below the gas's level.", "eV": {"r²SCAN+rVV10": -0.63, "HSE06-D3(BJ)": -0.44, "rev-vdW-DF2": -0.51, "RPBE": 0.09}, "agreement": "The slab's 3 methods with dispersion agree on the sign, and span 0.19 eV, or 30% of r²SCAN+rVV10's value. RPBE, without dispersion, has the opposite sign to r²SCAN+rVV10.", "zero_point_term_to_add_eV": {"r²SCAN+rVV10": 0.02}}, {"quantity": "reverse barrier", "definition": "The energy of the saddle less that of the path's end.", "eV": {"r²SCAN+rVV10": 0.35, "HSE06-D3(BJ)": 0.36, "rev-vdW-DF2": 0.3, "RPBE": 0.29}, "agreement": "The slab's 3 methods with dispersion span 0.06 eV, or 17% of r²SCAN+rVV10's value.", "zero_point_term_to_add_eV": {"r²SCAN+rVV10": -0.12}}, {"quantity": "largest rise", "definition": "Each method's own largest rise from one state to a later one, between the reactants and the products, among the states that it calculated. In r²SCAN+rVV10 it's from the adsorbed complex to the products apart.", "eV": {"r²SCAN+rVV10": 1.04, "HSE06-D3(BJ)": 0.95, "rev-vdW-DF2": 0.98, "RPBE": 0.42}, "agreement": "The slab's 3 methods with dispersion span 0.09 eV, or 9% of r²SCAN+rVV10's value.", "zero_point_term_to_add_eV": {"r²SCAN+rVV10": -0.05}}, {"quantity": "adsorption energy", "definition": "The energy of the adsorbed complex less that of the reactants apart. It's negative where the gas binds, before it reacts. Only places near the reacting sites were searched.", "eV": {"r²SCAN+rVV10": -0.98, "HSE06-D3(BJ)": -0.87, "rev-vdW-DF2": -0.89, "RPBE": -0.33}, "agreement": "The slab's 3 methods with dispersion agree on the sign, and span 0.11 eV, or 11% of r²SCAN+rVV10's value. RPBE, without dispersion, has the same sign as r²SCAN+rVV10.", "zero_point_term_to_add_eV": {"r²SCAN+rVV10": 0.1}}, {"quantity": "reaction energy", "definition": "The energy of the products apart less that of the reactants apart. It's negative where the step releases energy. The surface after was relaxed from this path's end, and may not be in its lowest form.", "eV": {"r²SCAN+rVV10": 0.06, "HSE06-D3(BJ)": 0.09, "rev-vdW-DF2": 0.09, "RPBE": 0.07}, "agreement": "The slab's 3 methods with dispersion agree on the sign, and span 0.03 eV. RPBE, without dispersion, has the same sign as r²SCAN+rVV10.", "zero_point_term_to_add_eV": {"r²SCAN+rVV10": 0.05}}, {"quantity": "reaction energy to the lowest product found", "definition": "The same equation's energy, to the lowest product of a separate search over sites and conformers, which a learned potential proposed and DFT relaxed. No path to that product was calculated. This case's series take this value. Its route or site, before it relaxed: at the grafted Sn, with the molecule's proton passed on by an OH bonded to one Si. In it O97 is bonded to H129 and Si73; Sn112 is bonded to O98, O124, O114, O128 and O105; O128 is bonded to H130 and Sn112; H129 is bonded to O97.", "eV": {"r²SCAN+rVV10": 0.01, "HSE06-D3(BJ)": -0.02, "rev-vdW-DF2": 0.01, "RPBE": -0.23}, "agreement": "The slab's 3 methods with dispersion lie on both sides of zero, and span 0.03 eV."}, {"quantity": "reaction energy before anything leaves", "definition": "The energy of the path's end less that of the reactants apart.", "eV": {"r²SCAN+rVV10": -0.97, "HSE06-D3(BJ)": -0.79, "rev-vdW-DF2": -0.81, "RPBE": -0.2}, "agreement": "The slab's 3 methods with dispersion agree on the sign, and span 0.18 eV, or 19% of r²SCAN+rVV10's value. RPBE, without dispersion, has the same sign as r²SCAN+rVV10.", "zero_point_term_to_add_eV": {"r²SCAN+rVV10": 0.13}}, {"quantity": "desorption energy of what leaves", "definition": "The energy of the products apart less that of the path's end. It includes the surface's relaxation afterwards, and no barrier to it was searched for.", "eV": {"r²SCAN+rVV10": 1.04, "HSE06-D3(BJ)": 0.88, "rev-vdW-DF2": 0.9, "RPBE": 0.27}, "agreement": "The slab's 3 methods with dispersion agree on the sign, and span 0.16 eV, or 15% of r²SCAN+rVV10's value. RPBE, without dispersion, has the same sign as r²SCAN+rVV10.", "zero_point_term_to_add_eV": {"r²SCAN+rVV10": -0.08}}], "rate_constants": {"about": "log₁₀ of rates in s⁻¹ over one saddle at one site, by harmonic transition-state theory. Each takes its method's energies, and r²SCAN+rVV10's quantum vibrations of the atoms that the zero-point terms cover, with those under 50 cm⁻¹ raised to that. The spread is that of the methods with dispersion. It isn't the whole error, since tunnelling, other paths, anharmonic motion and the other atoms' entropy are left out. None is given where a barrier is too low for the theory, or from a molecule that the method binds by under 3kT. They haven't been checked against measurements, and aren't rates of growth or etching.", "tables": [{"of": "From the adsorbed complex over the saddle. The molecule can desorb instead, so this doesn't rank gases by how readily they react. The products lie above this saddle, so the whole step can be far slower.", "rates": [{"celsius": 100, "log10_per_second": {"r²SCAN+rVV10": 9.3, "HSE06-D3(BJ)": 8.1, "rev-vdW-DF2": 8.8, "RPBE": 8.3}, "spread_in_decades": 1.2}, {"celsius": 200, "log10_per_second": {"r²SCAN+rVV10": 10.1, "HSE06-D3(BJ)": 9.2, "rev-vdW-DF2": 9.7, "RPBE": 9.4}, "spread_in_decades": 0.9}, {"celsius": 300, "log10_per_second": {"r²SCAN+rVV10": 10.6, "HSE06-D3(BJ)": 9.9, "rev-vdW-DF2": 10.3, "RPBE": 10.0}, "spread_in_decades": 0.7}, {"celsius": 400, "log10_per_second": {"r²SCAN+rVV10": 11.0, "HSE06-D3(BJ)": 10.4, "rev-vdW-DF2": 10.8, "RPBE": 10.5}, "spread_in_decades": 0.6}]}, {"of": "Backwards from the path's end over the saddle. The molecule can desorb instead, so this doesn't rank gases by how readily they react.", "rates": [{"celsius": 100, "log10_per_second": {"r²SCAN+rVV10": 9.5, "HSE06-D3(BJ)": 9.4, "rev-vdW-DF2": 10.1, "RPBE": 10.3}, "spread_in_decades": 0.7}, {"celsius": 200, "log10_per_second": {"r²SCAN+rVV10": 10.2, "HSE06-D3(BJ)": 10.1, "rev-vdW-DF2": 10.7, "RPBE": 10.8}, "spread_in_decades": 0.6}, {"celsius": 300, "log10_per_second": {"r²SCAN+rVV10": 10.6, "HSE06-D3(BJ)": 10.5, "rev-vdW-DF2": 11.0, "RPBE": 11.2}, "spread_in_decades": 0.5}, {"celsius": 400, "log10_per_second": {"r²SCAN+rVV10": 10.9, "HSE06-D3(BJ)": 10.9, "rev-vdW-DF2": 11.3, "RPBE": 11.4}, "spread_in_decades": 0.4}]}]}, "notes": ["HSE06-D3(BJ)'s exact exchange is on VASP's coarser grid (PRECFOCK = Fast). "], "states": {"about": "All of these are r²SCAN+rVV10's, unless a key names another method. An atom's number is its place in the cell, and a bonded neighbour is any atom within about 1.3 times the sum of the covalent radii, which at a saddle can be a mere contact. Energies count from the surface before the step, with any arriving gas far away. An imaginary wavenumber is from DFT's curvature along a direction that the optimiser's model gave, so its size is roughly a lower limit. Stiff vibrations are the harmonic ones above 1300 cm⁻¹, of the atoms around the reacting bonds alone. A slab's gap and edges are those of the whole thin slab at its k-points, surface states and underside included, so they aren't the material's own. Where a molecule has no bound empty level, its LUMO is a state of its box. The dipole is the whole cell's, and is positive where its positive end is on top. Bader's charges are from VASP's smooth valence density, in basins that critic2 found, and in tests lay up to 0.23 e from those of our DFT code (about 6% of Si's, and 10% of H's). ", "in_order": [{"state": "the surface before the step", "is": "a minimum", "lengths_Å": {"Sn112–O124": 1.96}, "stiff_vibrations_per_cm": [1458, 1479, 1490, 2976, 3044, 3074, 3698], "bonded_neighbours_Å": {"Sn112": "O98 1.95, O124 1.96, O114 1.99, O119 2.00, O105 2.35", "O124": "C123 1.42, Sn112 1.96"}, "bader_charges_e": {"Sn112": 2.48, "O124": -1.17}, "gap_eV": {"r²SCAN+rVV10": 3.88, "HSE06-D3(BJ)": 5.06}, "band_edges_from_the_vacuum_eV": {"r²SCAN+rVV10": {"highest_filled": -6.7, "lowest_empty": -2.82}, "HSE06-D3(BJ)": {"highest_filled": -7.56, "lowest_empty": -2.49}}, "dipole_e_Å": 0.18}, {"state": "the arriving gas", "is": "a molecule of H₂O", "lengths_Å": {"O128–H129": 0.96}, "stiff_vibrations_per_cm": [1629, 3778, 3882], "bonded_neighbours_Å": {"O128": "H129 0.96, H130 0.96", "H129": "O128 0.96"}, "bader_charges_e": {"O128": -1.25, "H129": 0.62}, "homo_lumo_gap_eV": {"r²SCAN+rVV10": 7.19, "HSE06-D3(BJ)": 7.95}}, {"state": "the adsorbed complex", "is": "a minimum off the path, the lowest that was found with the gas whole, which may lie at another site", "energy_eV": -0.98, "lengths_Å": {"O128–H129": 0.97, "O128–H102": 1.44, "H130–O107": 1.97}, "bonded_neighbours_Å": {"H102": "O105 1.06", "O107": "H110 0.96, Si83 1.63", "O128": "H129 0.97, H130 0.98", "H129": "O128 0.97", "H130": "O128 0.98"}, "bader_charges_e": {"H102": 0.69, "O107": -1.48, "O128": -1.27, "H129": 0.67, "H130": 0.66, "sum over the atoms from the gas": 0.06}, "gap_eV": {"r²SCAN+rVV10": 4.25, "HSE06-D3(BJ)": 5.41}, "dipole_e_Å": 0.15}, {"state": "the path's start", "is": "a minimum", "energy_eV": -0.85, "lengths_Å": {"H129–O124": 1.95, "Sn112–O128": 2.32, "O128–H129": 0.98, "Sn112–O124": 2.0}}, {"state": "the saddle", "is": "a saddle", "energy_eV": -0.63, "lengths_Å": {"H129–O124": 1.23, "Sn112–O128": 2.17, "O128–H129": 1.23, "Sn112–O124": 2.1}, "angles_deg": {"O128–H129–O124": 143, "Sn112–O124–H129": 77, "H129–O128–Sn112": 74, "O124–Sn112–O128": 66}, "imaginary_wavenumber_per_cm": 853, "bonded_neighbours_Å": {"Sn112": "O98 1.98, O114 1.99, O119 2.01, O124 2.10, O128 2.17, O105 2.28, H129 2.18", "O124": "H129 1.23, C123 1.43, Sn112 2.10", "O128": "H130 0.96, H129 1.23, Sn112 2.17", "H129": "O128 1.23, O124 1.23, Sn112 2.18"}, "bader_charges_e": {"Sn112": 2.55, "O124": -1.21, "O128": -1.26, "H129": 0.63}, "gap_eV": {"r²SCAN+rVV10": 4.81, "HSE06-D3(BJ)": 5.98}, "dipole_e_Å": 0.39}, {"state": "the path's end", "is": "a minimum", "energy_eV": -0.97, "lengths_Å": {"H129–O124": 0.97, "Sn112–O128": 2.0, "O128–H129": 2.28, "Sn112–O124": 2.24}, "bonded_neighbours_Å": {"Sn112": "O98 1.99, O128 2.00, O114 2.00, O119 2.03, O124 2.24, O105 2.29", "O124": "H129 0.97, C123 1.45, Sn112 2.24", "O128": "H130 0.96, Sn112 2.00", "H129": "O124 0.97"}, "bader_charges_e": {"Sn112": 2.56, "O124": -1.24, "O128": -1.26, "H129": 0.69}, "gap_eV": {"r²SCAN+rVV10": 4.88, "HSE06-D3(BJ)": 6.01}, "dipole_e_Å": 0.47}, {"state": "the surface after the step", "is": "a minimum", "lengths_Å": {"Sn112–O128": 1.96}, "stiff_vibrations_per_cm": [3679, 3807], "bonded_neighbours_Å": {"Sn112": "O98 1.96, O128 1.96, O114 1.98, O119 2.02, O105 2.29", "O128": "H130 0.96, Sn112 1.96"}, "bader_charges_e": {"Sn112": 2.49, "O128": -1.23}, "gap_eV": {"r²SCAN+rVV10": 4.43, "HSE06-D3(BJ)": 5.64}, "band_edges_from_the_vacuum_eV": {"r²SCAN+rVV10": {"highest_filled": -7.21, "lowest_empty": -2.78}, "HSE06-D3(BJ)": {"highest_filled": -8.11, "lowest_empty": -2.47}}, "dipole_e_Å": 0.15}, {"state": "the leaving gas", "is": "a molecule of CH₄O", "lengths_Å": {"H129–O124": 0.96}, "stiff_vibrations_per_cm": [1369, 1465, 1487, 1501, 2982, 3037, 3112, 3802], "bonded_neighbours_Å": {"O124": "H129 0.96, C123 1.42", "H129": "O124 0.96"}, "bader_charges_e": {"O124": -1.17, "H129": 0.61}, "homo_lumo_gap_eV": {"r²SCAN+rVV10": 6.38, "HSE06-D3(BJ)": 7.06}}]}, "structures": {"about": "Positions in Å of the reacting groups and the atoms that hold them, with the vacuum along +z. The slab is periodic in its plane, so two bonded atoms may be printed a cell apart. The minima and saddles are r²SCAN+rVV10's.", "the path's start": "O98 1.41 11.24 13.84; O105 4.76 11.50 14.15; Sn112 2.74 11.35 15.30; O114 2.80 13.33 15.31; O119 3.40 9.43 15.27; C123 0.25 11.63 16.89; O124 1.57 11.12 16.91; H125 -0.35 11.18 16.09; H126 0.23 12.72 16.78; H127 -0.22 11.38 17.85; O128 4.14 11.39 17.15; H129 3.34 11.36 17.71; H130 4.50 10.49 17.17", "the saddle": "O98 1.42 11.23 13.86; O105 4.78 11.47 14.15; Sn112 2.80 11.32 15.28; O114 2.75 13.31 15.26; O119 3.33 9.38 15.23; C123 0.36 11.98 17.08; O124 1.47 11.10 16.89; H125 -0.33 11.86 16.24; H126 0.68 13.02 17.14; H127 -0.15 11.70 18.00; O128 3.75 11.45 17.22; H129 2.55 11.30 17.45; H130 4.22 10.63 17.45", "the path's end": "O98 1.45 11.23 13.85; O105 4.76 11.49 14.14; Sn112 2.80 11.33 15.31; O114 2.68 13.32 15.26; O119 3.26 9.35 15.17; C123 -0.23 12.01 16.28; O124 0.98 11.25 16.60; H125 -0.56 11.64 15.31; H126 0.00 13.07 16.22; H127 -0.98 11.81 17.05; O128 3.62 11.41 17.14; H129 1.36 11.54 17.44; H130 4.06 10.58 17.33"}, "run_times": ["search for the lowest product with the learned potential PET-MAD and D3(BJ), 2 runs (130 to 133 atoms): 725 to 1,015 s each on 16 vCPUs (AMD EPYC).", "first guesses at the step's saddles with the learned potential PET-MAD and D3(BJ), 2 runs (130 to 133 atoms): 654 to 686 s each on 16 vCPUs (AMD EPYC).", "relaxations with a learned potential, and not DFT, 3 runs (124 to 130 atoms): 48 to 53 s each on one shared H100.", "checks of the proposed structures with the learned potential PET-MAD and D3(BJ), 3 runs (130 to 133 atoms): 47 to 577 s each on 8 vCPUs (AMD EPYC, Intel Xeon).", "r²SCAN+rVV10 relaxation in VASP, with the learned potential PET-MAD choosing the steps (112 atoms): 765 s on 16 vCPUs (AMD EPYC).", "r²SCAN+rVV10 single point in VASP, after a rough start in RPBE, 19 runs (112 to 130 atoms): 194 to 959 s each on 32 vCPUs (AMD EPYC, Intel Xeon).", "r²SCAN+rVV10 relaxation of a molecule in VASP, with the learned potential PET-MAD choosing the steps, 4 runs (3 to 21 atoms): 84 to 3,668 s each on 8 vCPUs (AMD EPYC, Intel Xeon).", "r²SCAN+rVV10 single point of a molecule in VASP, after a rough start in RPBE, 4 runs (3 to 21 atoms): 86 to 192 s each on 8 vCPUs (AMD EPYC, Intel Xeon).", "r²SCAN+rVV10 relaxation in VASP, with the learned potential PET-MAD choosing the steps, 15 runs (124 to 130 atoms): 357 to 1,570 s each on 32 vCPUs (AMD EPYC, Intel Xeon).", "search for the step's paths with the learned potential PET-MAD and D3(BJ) (130 atoms): 5,263 s on 16 vCPUs (AMD EPYC).", "searches for saddles and their ends with a learned potential, and not DFT, 3 runs (130 atoms): 25 to 248 s each on one shared H100.", "turning groups about their bonds, with no energies: 4 s on 4 vCPUs (AMD EPYC).", "r²SCAN+rVV10 search for saddles and their ends in VASP, with the learned potential PET-MAD choosing the steps (130 atoms): 8,680 s on 32 vCPUs (AMD EPYC).", "rev-vdW-DF2 single point in VASP, after a rough start in RPBE, 6 runs (124 to 130 atoms): 190 to 669 s each on 16 vCPUs (AMD EPYC, Intel Xeon).", "RPBE single point in VASP, after a rough start in RPBE, 6 runs (124 to 130 atoms): 268 to 590 s each on 16 vCPUs (AMD EPYC, Intel Xeon).", "HSE06-D3(BJ) single point in VASP, after a rough start in RPBE, 6 runs (124 to 130 atoms): 393 to 949 s each on 32 vCPUs (AMD EPYC, Intel Xeon).", "rev-vdW-DF2 single point of a molecule in VASP, after a rough start in RPBE, 2 runs (3 to 6 atoms): 31 to 35 s each on 8 vCPUs (AMD EPYC).", "RPBE single point of a molecule in VASP, after a rough start in RPBE, 2 runs (3 to 6 atoms): 17 to 22 s each on 8 vCPUs (AMD EPYC).", "HSE06-D3(BJ) single point of a molecule in VASP, after a rough start in RPBE, 2 runs (3 to 6 atoms): 25 to 33 s each on 8 vCPUs (AMD EPYC).", "r²SCAN+rVV10 force constants by finite differences in VASP, 5 runs (124 to 130 atoms): 3,152 to 8,973 s each on 32 vCPUs (AMD EPYC, Intel Xeon).", "r²SCAN+rVV10 force constants by finite differences in VASP, 2 runs (3 to 6 atoms): 363 to 852 s each on 8 vCPUs (AMD EPYC)."]}